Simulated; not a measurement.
{"formula": "NaTlCa2Cl8", "space_group": "P2/m", "property": "refractive index and optical absorption", "method": {"name": "r²SCAN+rVV10 by independent particles, moved to HSE06's gap, without excitons, local fields, phonons or spin–orbit coupling", "program": "dft", "known_error": "In our tests on 54 crystals with direct gaps over 1.2 eV, it missed the refractive index measured below the gap by 3% on average, while Abbe numbers were about a quarter too high, and absorption near the edge was often only half the measured."}, "notes": ["If p, d or f levels of Tl form a band edge, spin–orbit coupling mixes them, which can brighten a weak or forbidden transition, though not one that parity forbids, and can shrink the spread between polarisations.", "The onsets share the error of HSE06's gap. In our tests on 150 semiconductors to which it gave 1 to 4 eV, HSE06 missed the measured gap by 0.3 eV on average, and was up to about 1 eV too narrow in ionic ones.", "Coordinates of k are in the reciprocal axes of the conventional cell.", "The remaining notes are on the crystal's structure and ground state.", "The gap of a halide in r²SCAN+rVV10 is typically 25 to 35% too narrow, by our tests."], "values": {"refractive_index_at_long_wavelengths": 1.78, "electronic_permittivity": 3.18, "refractive_index_at_589_nm": 1.83, "refractive_index_at_589_nm_by_polarisation": {"at 29° from c": 1.8, "at 29° from a": 1.84, "along b": 1.86}, "birefringence_at_long_wavelengths": 0.051, "birefringence_at_589_nm": 0.057, "abbe_number": 19, "onset_of_direct_absorption_at_1_per_μm_eV": 3.41, "onset_above_band_gap_eV": 0.16, "onset_of_direct_absorption_at_10_per_μm_eV": 3.61, "direct_absorption_at_589_nm_per_μm": 0, "efficiency_of_an_ideal_solar_cell_0.5_μm_thick_by_direct_absorption_percent": 1.6}, "structure": {"cell": {"a": 6.088, "b": 8.159, "c": 6.426, "beta": 90.01}, "sites": [["Na", "1a", 0, 0, 0], ["Tl", "1b", 0, 0.5, 0], ["Ca", "2l", 0.5, 0.2453, 0.5], ["Cl", "2m", 0.2646, 0, 0.6612], ["Cl", "2n", 0.2508, 0.5, 0.656], ["Cl", "4o", 0.2384, 0.2679, 0.1503]], "relaxed_in": "r²SCAN+rVV10", "starting_structure": "a calculated one from the Alexandria database"}, "ground_state": {"method": "r²SCAN+rVV10", "program": "dft", "energy_above_hull_meV_per_atom": 24, "magnetic_order": "none"}, "notes_on_the_results": {"notes": ["Every transition is moved up by 0.86 eV, which makes the least direct gap 3.38 eV, as in HSE06. The band gap in HSE06 is 3.26 eV, and without phonons nothing is absorbed between the two.", "The transition across r²SCAN+rVV10's least direct gap, at the zone-boundary point k = (0.5, 0, −0.5), is forbidden or nearly so: its Kane energy 2|p|²/m is under 0.01 eV. The first transition at that point whose mean Kane energy is 1 eV or more lies 1.46 eV higher.", "Some polarisation reaches 1 per μm at 3.39 eV, and at 3.52 eV all of them do, a spread of 0.13 eV. The first polarisation lies at 26° from a and the last along b, 90° apart.", "Up to 10 eV, the mean ε₂, smoothed by 0.1 eV, has 5 peaks, of which the lowest in energy and the most prominent are 1.0 at 3.7 eV, 1.3 at 4.9 eV, 2.9 at 6.0 eV and 4.2 at 9.6 eV."]}, "run_times": {"this_property": ["HSE06 single point with band energies (12 atoms, 36 k-points, bands at 6 k-points): 21 s on 16 vCPUs (Intel Xeon).", "r²SCAN+rVV10 single point with independent-particle optics (12 atoms, 60 k-points, 117 bands, k·p interpolation between the k-points): 2.5 min on 4 vCPUs (Intel Xeon).", "r²SCAN+rVV10 single point with independent-particle optics (12 atoms, 60 k-points, 1 k-point for the optics, 36 empty bands): 64 s on 4 vCPUs (Intel Xeon).", "Together these used 20 vCPU-minutes."]}}